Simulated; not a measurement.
{"formula": "MoO3", "space_group": "Pc", "property": "surface energy and band edges", "of": {"face": "(1 0 0)", "terminations": ["O, with O at 0.29 Å and Mo at 0.79 Å beneath it as cut", "O, with Mo at 1.16 Å beneath it as cut"]}, "method": {"name": "r²SCAN on a slab", "program": "dft"}, "notes": ["The cut breaks 12.1 Mo–O (1.75 to 2.13 Å) bonds per nm², for the two new faces together.", "The slab's two sides differ, so its energy and stress are their means, and any pair of numbers is in the order of the terminations.", "The slab is bare and stoichiometric. A learned potential (PET-OMat) chose its cut.", "The remaining notes are on the crystal's structure and ground state.", "The gap in r²SCAN is typically 20 to 30% too narrow, by our tests."], "caution": "Some of these results are doubtful; see the notes after them.", "structure": {"cell": {"a": 5.341, "b": 5.375, "c": 9.215, "beta": 124.83}, "sites": [["Mo", "2a", 0, 0.2418, 0], ["Mo", "2a", 0.4997, 0.2448, 0.4857], ["O", "2a", 0.2611, 0.4668, 0.4858], ["O", "2a", 0.3242, 0.0316, 0.9849], ["O", "2a", 0.3841, 0.2579, 0.264], ["O", "2a", 0.7641, 0.2426, 0.7688], ["O", "2a", 0.8202, 0.4669, 0.0487], ["O", "2a", 0.8862, 0.0355, 0.5488]], "relaxed_in": "r²SCAN", "starting_structure": "a calculated one from the Materials Project", "slab": {"atoms": 80, "thickness_A": 21.9, "surface_cell": {"a": 5.38, "b": 9.22, "gamma": 90.0}}}, "values": {"mean_surface_energy_J_per_m2": null, "ionisation_energy_eV": null, "electron_affinity_eV": null}, "ground_state": {"method": "r²SCAN", "program": "dft", "energy_above_hull_meV_per_atom": 15, "magnetic_order": "none"}, "notes_on_the_results": {"notes": ["As cut, the slab has an electric field inside, from a polar cut or from charge that passes between its sides, and it wasn't relaxed. Another termination of this face needn't have one. Such a field tilts a slab's levels, and makes its energy depend on its thickness. So its figures are unreliable, and none is given as a value.", "The remaining notes are on the crystal's structure and ground state.", "The crystal's relaxation began in space group P1 with 16 atoms in the primitive cell, and ended within 0.03 Å of the higher symmetry of space group Pc.", "The crystal lies 15 meV per atom above another structure of this formula, one from the Materials Project in space group P2_1/c."], "on_the_method": {"known_error": "None applies, since it gives no value."}}, "run_times": {"this_property": ["The learned potential PET-OMat, first guess at the structure, which DFT may not use (16 atoms): 13 s on 4 vCPUs (AMD EPYC).", "The learned potential PET-OMat, screening and relaxations of candidate slabs, 6 runs (at most 128 atoms): from 4.4 min (1 face) to 17 min (14 faces) on 16 vCPUs (AMD EPYC), summing to 43 min.", "r²SCAN relaxation in a fixed cell, 6 runs (cell with vacuum): from 38 s (32 atoms, 9 k-points, 16 steps) to 98 s (96 atoms, 6 k-points, 10 steps) on 16 vCPUs (AMD EPYC), summing to 7.3 min.", "r²SCAN single point, 23 runs: from 9 s (32 atoms, 30 k-points) to 5.1 min (96 atoms, 66 k-points, cell with vacuum) on 16 vCPUs (AMD EPYC), summing to 30 min.", "r²SCAN single point, 4 runs: from 14 s (16 atoms, 60 k-points) to 21 s (32 atoms, 6 k-points, cell with vacuum) on 4 vCPUs (AMD EPYC), summing to 65 s.", "r²SCAN single point with band energies, 3 runs (cell with vacuum): from 50 s (48 atoms, 12 k-points, bands at 29 k-points) to 93 s (96 atoms, 6 k-points, bands at 17 k-points) on 16 vCPUs (AMD EPYC), summing to 3.9 min.", "r²SCAN single point with band energies, 2 runs (16 atoms, bands at 1 k-point): 10 s (32 k-points) and 14 s (48 k-points) on 4 vCPUs (AMD EPYC).", "HSE06 single point with band energies (16 atoms, 48 k-points, bands at 5 k-points): 31 s on 16 vCPUs (AMD EPYC).", "HSE06 single point, 3 runs (cell with vacuum): from 48 s (32 atoms, 6 k-points) to 1.7 min (64 atoms, 4 k-points) on 16 vCPUs (AMD EPYC), summing to 4.0 min.", "Together these used 24 vCPU-hours.", "These runs were for 7 cuts of its faces together."]}}